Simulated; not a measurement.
{"material": "amorphous Ta₆₃Al₂₄La₁₃ oxide", "family": "amorphous high-κ oxides", "design": {"base": "Ta", "second": "La", "second_percent": 13, "third": "Al", "third_percent": 24, "fourth": null, "fourth_percent": 0, "nitrogen": 0}, "nominal_atomic_percent": {"Al": 7.67, "La": 4.15, "O": 68.05, "Ta": 20.13}, "method": "One cell of this glass, which learned potentials quenched from the melt and DFT then relaxed. One cell's values scatter about the glass's. Springs kept the hot anions from pairing. So fast a quench leaves more disorder than a real glass has, and the composition may really crystallise or unmix. VASP then calculated the cells in r²SCAN+rVV10 at one k-point, without spin. A cell counts as relaxed if no force is over 0.15 eV/Å. A learned potential proposes how the ions follow a strain or a field, and directions in which it slides are pinned. That can leave one cell's modulus a fifth too high. The moduli are Voigt's averages, an upper bound. Neighbours are counted within 1.32 times the cation's usual distance to its three nearest anions, and their means are over the cations. The mean bond length averages each kind of bond's median. The formation energy is from the elements' crystals and molecules, whose runs had their own cutoff and k-meshes, with no correction. The electrons' responses are plain r²SCAN's. The spectrum is of independent electrons on a finer mesh, with the empty bands raised by HSE06's shift. Tauc's line is fitted where α is 30,000 to 200,000 per cm, and no gap is given where it ends well below the cells' lowest transitions. The index is at 633 nm, from ε∞ in a finite field, with that spectrum's dispersion.", "check_against_measurements": {"summary": "Against measurements on dense films and bulk glasses of oxides and oxynitrides, this method's mean error, and its root-mean-square error in a change, were: density 1% low and 5% (45 cases); Young's modulus 18% low and 21% (29 cases); index 1% high and 3% (34 cases); dielectric constant κ 3% low and 37% (76 cases); Tauc gap 13% low and 23% (31 cases, and 1 with no value). Over amorphous materials of all sorts, they were 1% high and 2% for 50 bond lengths, and 1% high and 13% for 53 coordination numbers. No formation energy or thermal conductivity was compared.", "properties": {"density": {"bar": "met", "least_change_taken_as_resolved": "12%"}, "Young's modulus": {"bar": "missed, with an error in a change of 21% (23% among films), against a bar of 11% and 64% for predicting no change", "least_change_taken_as_resolved": "26%"}, "refractive index": {"bar": "missed, with an error in a change of 4.1% among films, against a bar of 3.5% and 19% for predicting no change", "least_change_taken_as_resolved": "7%"}, "dielectric constant κ": {"bar": "missed, with an error in a change of 37% (45% among films), against a bar of 15% and 90% for predicting no change", "least_change_taken_as_resolved": "57%"}, "Tauc gap": {"bar": "missed, with an error in a change of 23%, against a bar of 9% and 39% for predicting no change", "least_change_taken_as_resolved": "26%"}, "mean bond length": {"bar": "missed, with an error in a change of 2.7% among films, against a bar of 2% and 22% for predicting no change", "least_change_taken_as_resolved": "4%"}, "mean coordination number": {"bar": "missed, with an error in a change of 13% (15% among films), against a bar of 10% and 69% for predicting no change", "least_change_taken_as_resolved": "17%"}}}, "atoms_in_the_cell": {"Al": 7, "La": 4, "O": 69, "Ta": 21}, "density_g_per_cm3": 6.58, "youngs_modulus_gpa": 84.85, "mean_coordination": 5.531, "mean_bond_length_angstrom": 2.024, "formation_energy_ev_per_atom": -3.151, "bulk_modulus_gpa": 63.767, "shear_modulus_gpa": 33.191, "failures": [], "structure_from_the_learned_potential": {"cubic_cell_side_angstrom": 11.322, "positions_angstrom": {"Al": [[0.617, 1.332, 9.862], [8.354, 8.261, 8.909], [1.673, 10.19, 8.062], [11.169, 9.21, 9.816], [1.14, 10.063, 1.456], [6.911, 0.454, 10.346], [7.787, 5.236, 7.912]], "La": [[3.84, 1.548, 10.969], [7.133, 9.678, 6.203], [10.701, 3.62, 4.72], [9.065, 5.49, 1.363]], "O": [[9.735, 7.832, 4.911], [3.16, 9.83, 4.151], [0.341, 0.237, 2.408], [2.22, 3.228, 6.416], [4.362, 8.045, 7.457], [10.968, 6.835, 1.718], [6.796, 8.985, 8.624], [10.631, 6.37, 7.236], [5.472, 10.495, 4.529], [7.815, 10.821, 0.174], [8.318, 3.255, 4.75], [7.165, 3.439, 7.684], [3.225, 4.45, 4.004], [7.17, 6.193, 3.026], [9.378, 9.292, 9.895], [2.842, 2.677, 1.849], [7.986, 5.784, 6.22], [11.287, 9.913, 5.366], [4.367, 6.924, 4.612], [9.315, 10.009, 2.432], [0.777, 4.63, 8.581], [0.41, 8.957, 8.033], [9.08, 8.696, 7.337], [1.912, 8.494, 0.866], [9.295, 4.269, 8.347], [1.465, 2.259, 4.071], [9.474, 1.805, 6.603], [4.659, 7.726, 9.921], [10.302, 4.854, 10.847], [11.138, 3.355, 2.241], [5.234, 0.632, 1.651], [5.152, 8.969, 2.37], [3.079, 9.992, 9.038], [5.415, 3.406, 2.476], [6.918, 7.989, 4.62], [3.921, 1.394, 6.403], [10.061, 1.292, 4.042], [11.085, 9.803, 0.269], [3.245, 5.588, 6.919], [0.936, 5.273, 5.056], [6.361, 1.913, 11.189], [6.098, 5.763, 8.257], [2.033, 2.248, 9.225], [5.062, 10.448, 7.175], [4.315, 3.822, 0.027], [2.219, 5.381, 1.287], [7.743, 1.044, 8.928], [3.26, 5.221, 9.362], [5.357, 10.992, 9.995], [6.731, 1.151, 6.163], [11.209, 7.348, 9.924], [1.128, 1.484, 0.213], [5.007, 3.502, 5.559], [8.605, 6.519, 9.033], [10.408, 1.961, 9.361], [3.784, 0.962, 4.023], [2.279, 10.326, 6.373], [0.659, 10.976, 9.311], [8.765, 10.762, 4.97], [8.341, 7.883, 0.738], [8.114, 3.36, 1.461], [4.739, 6.111, 2.012], [0.552, 9.301, 3.051], [2.057, 7.312, 3.6], [1.439, 7.667, 5.952], [2.816, 10.825, 1.616], [7.337, 1.18, 3.171], [9.57, 5.418, 3.725], [4.407, 2.966, 8.385]], "Ta": [[9.07, 9.517, 0.575], [5.561, 7.31, 3.261], [8.961, 2.336, 8.277], [5.612, 2.583, 6.996], [4.383, 10.722, 2.685], [8.353, 6.535, 4.599], [1.564, 9.037, 4.663], [8.166, 1.474, 4.853], [3.891, 4.397, 1.671], [4.439, 6.464, 8.477], [10.321, 10.736, 3.809], [1.418, 6.994, 1.791], [10.695, 8.035, 6.609], [1.026, 2.042, 2.057], [10.576, 5.702, 9.278], [2.597, 5.961, 5.16], [2.452, 3.873, 8.277], [4.036, 10.974, 5.697], [6.697, 2.283, 1.736], [3.165, 2.664, 4.857], [4.857, 9.388, 8.957]]}}, "structure_relaxed_by_dft": {"cubic_cell_side_angstrom": 11.254, "positions_angstrom": {"Al": [[0.557, 1.321, 9.816], [8.276, 8.189, 8.886], [1.634, 10.162, 8.004], [11.101, 9.153, 9.762], [1.134, 10.028, 1.444], [6.874, 0.438, 10.269], [7.712, 5.181, 7.895]], "La": [[3.814, 1.551, 10.837], [7.089, 9.626, 6.184], [10.679, 3.576, 4.765], [9.052, 5.433, 1.373]], "O": [[9.692, 7.782, 4.859], [3.162, 9.806, 4.104], [0.322, 0.243, 2.401], [2.172, 3.226, 6.342], [4.286, 7.995, 7.443], [10.904, 6.849, 1.72], [6.725, 8.919, 8.607], [10.585, 6.303, 7.161], [5.462, 10.405, 4.487], [7.774, 10.775, 0.19], [8.262, 3.264, 4.791], [7.106, 3.395, 7.721], [3.263, 4.435, 3.945], [7.132, 6.11, 3.01], [9.314, 9.218, 9.843], [2.838, 2.674, 1.804], [7.867, 5.782, 6.226], [11.216, 9.84, 5.363], [4.378, 6.895, 4.576], [9.232, 9.906, 2.452], [0.736, 4.566, 8.493], [0.416, 8.893, 7.975], [9.006, 8.612, 7.313], [1.922, 8.474, 0.834], [9.25, 4.233, 8.249], [1.479, 2.209, 4.039], [9.472, 1.766, 6.572], [4.562, 7.698, 9.917], [10.253, 4.786, 10.778], [11.083, 3.381, 2.236], [5.217, 0.669, 1.575], [5.158, 8.942, 2.291], [3.03, 10.022, 9.0], [5.416, 3.419, 2.473], [6.924, 7.974, 4.541], [3.869, 1.405, 6.371], [9.991, 1.303, 3.995], [11.006, 9.749, 0.283], [3.232, 5.53, 6.902], [0.98, 5.251, 4.9], [6.368, 1.934, 11.054], [6.035, 5.703, 8.295], [1.957, 2.204, 9.13], [5.023, 10.4, 7.151], [4.362, 3.811, 0.002], [2.207, 5.348, 1.244], [7.661, 0.95, 8.8], [3.172, 5.18, 9.352], [5.308, 10.936, 9.955], [6.676, 1.133, 6.115], [11.161, 7.296, 9.854], [1.11, 1.441, 0.211], [4.989, 3.508, 5.59], [8.541, 6.454, 9.008], [10.267, 1.953, 9.398], [3.85, 0.994, 3.985], [2.266, 10.266, 6.321], [0.584, 10.911, 9.239], [8.73, 10.714, 4.98], [8.237, 7.801, 0.718], [8.124, 3.306, 1.45], [4.713, 6.12, 1.955], [0.553, 9.257, 3.042], [2.084, 7.307, 3.567], [1.479, 7.604, 5.931], [2.803, 10.786, 1.616], [7.279, 1.168, 3.144], [9.538, 5.359, 3.739], [4.349, 2.902, 8.4]], "Ta": [[8.999, 9.434, 0.585], [5.562, 7.288, 3.2], [8.883, 2.293, 8.223], [5.565, 2.529, 7.0], [4.398, 10.681, 2.639], [8.297, 6.467, 4.585], [1.583, 8.993, 4.652], [8.125, 1.469, 4.809], [3.885, 4.385, 1.638], [4.371, 6.41, 8.485], [10.276, 10.658, 3.781], [1.433, 6.972, 1.764], [10.622, 7.988, 6.562], [1.021, 2.052, 2.042], [10.501, 5.654, 9.21], [2.627, 5.96, 5.123], [2.42, 3.834, 8.213], [4.025, 10.921, 5.647], [6.663, 2.273, 1.691], [3.177, 2.675, 4.811], [4.79, 9.335, 8.927]]}}, "run_times": ["melt and quench on the learned potential PET-MAD-S 1.6 (with VASP's single points, to correct its pressure), 6 runs (100 to 101 atoms): 6,589 to 14,113 s each on 4 vCPUs (AMD EPYC).", "r²SCAN+rVV10 relaxation in VASP, 6 runs (100 to 101 atoms): 938 to 3,198 s each on 16 vCPUs (AMD EPYC).", "r²SCAN response to a field in VASP, 4 runs (100 atoms): 2,029 to 2,848 s each on 16 vCPUs (AMD EPYC, Intel Xeon).", "r²SCAN+rVV10 force constants in VASP, 4 runs (100 atoms): 580 to 1,584 s each on 16 vCPUs (AMD EPYC, Intel Xeon).", "r²SCAN+rVV10 elastic constants in VASP, 6 runs (100 to 101 atoms): 1,029 to 2,709 s each on 16 vCPUs (AMD EPYC).", "HSE06 levels in VASP, 4 runs (100 atoms): 251 to 510 s each on 16 vCPUs (AMD EPYC, Intel Xeon).", "r²SCAN optical spectrum in VASP, 4 runs (100 atoms): 699 to 1,396 s each on 16 vCPUs (AMD EPYC, Intel Xeon)."]}